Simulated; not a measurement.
{"formula": "ScFe6Ga6", "space_group": "Immm", "property": "vacancy", "of": {"defect": "Sc vacancy", "charge": 0}, "method": {"name": "r²SCAN supercell, relaxed in a fixed cell", "program": "dft", "known_error": "In 25 pure metals the vacancy's energy was 0.3 eV from the measured one on average and up to 1.1 eV off; no alloy or metallic compound was checked, and of magnetic compounds only two oxides, whose O vacancies were 0.3 and 0.9 eV too high."}, "notes": ["It is in a ferromagnetic supercell of 52 atoms that repeats every 9.8 Å.", "In the compound the chemical potential of Sc is at most its element's, and wherever it is lower, the vacancy costs less by as much.", "The remaining notes are on the crystal's structure and ground state.", "r²SCAN can give a metal moments that are too large, or that the real one lacks, and can choose the wrong order."], "structure": {"cell": {"a": 4.974, "b": 8.453, "c": 8.561}, "sites": [["Sc", "2a", 0, 0, 0], ["Fe", "4h", 0, 0.2571, 0.5], ["Fe", "8k", 0.25, 0.25, 0.25], ["Ga", "4g", 0, 0.3278, 0], ["Ga", "4i", 0, 0, 0.3416], ["Ga", "4j", 0.5, 0, 0.1791]], "relaxed_in": "r²SCAN", "starting_structure": "a measured one from the Crystallography Open Database"}, "values": {"formation_energy_with_its_atom_put_in_its_element_eV": 2.39, "the_same_with_no_atom_moved_eV": 3.56, "element_as": "hcp Sc (space group P6_3/mmc, ferromagnetic in r²SCAN, unlike the real metal; the moments lower that metal by about 40 meV per Sc atom)", "change_of_net_moment_muB": -2.3}, "ground_state": {"method": "r²SCAN", "program": "dft", "energy_above_hull_meV_per_atom": 0, "magnetic_order": "ferromagnetic"}, "notes_on_the_results": {"notes": ["Relaxing moves the nearest atoms: 8 Ga by 0.11 to 0.67 Å inwards; 12 Fe by 0.03 Å outwards. The distances that shorten by 0.4 Å or more, to under 3.6 Å, are 12 Ga–Ga from 4.03 to 3.51 Å.", "A learned potential (PET-OMat) gave DFT its first guess, and found no other low minimum by pushing the atoms around this vacancy. From the undistorted crystal, DFT reached the same energy."]}, "run_times": {"this_property": ["The learned potential PET-OMat, relaxations of a supercell with a vacancy (51 atoms, 1 defect position): 21 s on 16 vCPUs (AMD EPYC).", "r²SCAN relaxation in a fixed cell, 3 runs (3×3×3 k-mesh, spin-polarised): from 24 s (51 atoms, 4 steps) to 36 s (52 atoms, 4 steps) on 16 vCPUs, summing to 90 s.", "r²SCAN single point, 3 runs (spin-polarised): from 26 s (13 atoms, 864 k-points) to 76 s (51 atoms, 6×6×6 k-mesh) on 16 vCPUs, summing to 2.5 min.", "r²SCAN single point (13 atoms, 108 k-points, spin-polarised): 26 s on 4 vCPUs (Intel Xeon).", "Together these used 71 vCPU-minutes.", "Its runs, timed or not, include those on the perfect crystal, but not any shared ones behind its element's energy."]}}